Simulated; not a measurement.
{"formula": "K4CdAsP", "space_group": "R3m", "property": "refractive index and optical absorption", "method": {"name": "r²SCAN+rVV10 by independent particles, moved to HSE06's gap, without excitons, local fields, phonons or spin–orbit coupling", "program": "dft", "known_error": "In our tests on 54 crystals with direct gaps over 1.2 eV, it missed the refractive index measured below the gap by 3% on average, while Abbe numbers were about a quarter too high, and absorption near the edge was often only half the measured."}, "notes": ["The onsets share the error of HSE06's gap. In our tests on 150 semiconductors to which it gave 1 to 4 eV, HSE06 missed the measured gap by 0.3 eV on average, and was up to about 1 eV too narrow in ionic ones."], "caution": "Some of these results are doubtful; see the notes after them.", "values": {"refractive_index_at_long_wavelengths": 2.3, "electronic_permittivity": 5.27, "refractive_index_at_589_nm": 2.86, "refractive_index_at_589_nm_by_polarisation": {"across c": 2.49, "along c": 3.48}, "birefringence_at_long_wavelengths": 0.59, "birefringence_at_589_nm": 0.99, "abbe_number": null, "onset_of_direct_absorption_at_1_per_μm_eV": 2.06, "onset_above_band_gap_eV": 0.67, "onset_of_direct_absorption_at_10_per_μm_eV": 2.55, "direct_absorption_at_589_nm_per_μm": 1.8, "efficiency_of_an_ideal_solar_cell_0.5_μm_thick_by_direct_absorption_percent": 16.3}, "structure": {"cell": {"a": 5.69, "c": 27.307}, "sites": [["K", "3a", 0, 0, 0], ["K", "3a", 0, 0, 0.1814], ["K", "3a", 0, 0, 0.3979], ["K", "3a", 0, 0, 0.5841], ["Cd", "3a", 0, 0, 0.7894], ["As", "3a", 0, 0, 0.88], ["P", "3a", 0, 0, 0.7019]], "relaxed_in": "r²SCAN+rVV10", "starting_structure": "a calculated one from the Open Quantum Materials Database"}, "ground_state": {"method": "r²SCAN+rVV10", "program": "dft", "energy_above_hull_meV_per_atom": 0, "magnetic_order": "none"}, "notes_on_the_results": {"notes": ["Every transition is moved up by 0.35 eV, which makes the least direct gap 1.48 eV, as in HSE06. The band gap in HSE06 is 1.39 eV, and without phonons nothing is absorbed between the two.", "The transition across r²SCAN+rVV10's least direct gap, at Γ, is weak: its Kane energy 2|p|²/m is 0.05 eV, as a mean over polarisations (0.07 across c and 0.00 along c). That is summed over the 2 transitions within about 0.03 eV of the lowest. The first transition at that point whose mean Kane energy is 1 eV or more lies 0.58 eV higher.", "Direct absorption that is under 1 per μm, but can still matter in a thick piece, begins at the least direct gap of 1.48 eV.", "Some polarisation reaches 1 per μm at 2.04 eV, and at 2.30 eV all of them do, a spread of 0.26 eV. By axis, it is first reached at 2.04 eV across c and 2.30 eV along c.", "Up to 8 eV, the mean ε₂, smoothed by 0.1 eV, has peaks of 9.0 at 2.8 eV and 5.9 at 5.1 eV.", "Light of 589 nm lies above the direct gap, so the index there is the real part of a complex one, which we haven't tested and which can change fast with the wavelength. The mean index rises by 1.0952 from 656 to 486 nm, for an Abbe number of 1.7, which doesn't count, since the crystal absorbs at or near those wavelengths.", "Sunlight (AM1.5G) offers 33.3 mA/cm² above the band gap of 1.39 eV, of which a film 500 nm thick on a mirror, with no reflection at its front, absorbs 16.5 by direct transitions. With only the radiative loss of a perfect absorber with that gap, a film's efficiency would be 16.3%.", "The remaining notes are on the crystal's structure and ground state.", "At its size, the gap in r²SCAN+rVV10 is typically 20 to 40% too narrow, by our tests, and can be under half the real one."]}, "run_times": {"this_property": ["HSE06 single point with band energies (7 atoms, 64 k-points, bands at 2 k-points): 40 s on 16 vCPUs (Intel Xeon).", "r²SCAN+rVV10 single point with independent-particle optics (7 atoms, 64 k-points, 82 bands, k·p interpolation between the k-points): 48 s on 4 vCPUs (Intel Xeon).", "r²SCAN+rVV10 single point with independent-particle optics (7 atoms, 64 k-points, 1 k-point for the optics, 13 empty bands): 35 s on 4 vCPUs (Intel Xeon).", "Together these used 16 vCPU-minutes."]}}